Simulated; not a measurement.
{"formula": "Rb2SnCl4F2", "space_group": "C2/m", "property": "relaxed structure and formation energy", "method": {"name": "r²SCAN+rVV10", "program": "dft"}, "notes": ["The values with spin–orbit coupling rest on a further run, with no atom moved. All the others leave it out.", "The hull is built from a list of measured and predicted phases of these elements, in the same method. Most of those were relaxed by a learned potential and then loosely by DFT, which in a few left the potential's cell as it was.", "The formation energy is relative to bcc Rb, grey Sn, Cl₂ molecules and F₂ molecules.", "Our list of phases has no other structure of this formula, so none was compared.", "The gap of a halide in r²SCAN+rVV10 is typically 25 to 35% too narrow, by our tests."], "values": {"formation_energy_eV_per_atom": -2.205, "energy_above_hull_meV_per_atom": 34, "cohesive_energy_eV_per_atom": 3.56, "band_gap_eV": 3.92, "gap_is_direct": true, "least_direct_gap_eV": 3.92, "density_g_per_cm3": 3.56, "volume_Å3_per_atom": 24.3, "magnetic_order": "none", "formation_energy_with_spin_orbit_eV_per_atom": -2.203, "band_gap_with_spin_orbit_eV": 3.93, "least_direct_gap_with_spin_orbit_eV": 3.93, "dimensions_of_bonding": 3, "is_polar": false, "nearest_neighbours_Å": {"Sn–F": 1.98, "Sn–Cl": 2.44, "Rb–F": 2.79}, "neighbours": {"Rb": "3 F (1 at 2.79 and 2 at 3.53 Å) and 8 Cl at 3.36 to 3.46 Å", "Sn": "2 F at 1.98 Å (180° apart) and 4 Cl at 2.44 Å [SnF₂Cl₄ octahedron]", "Cl": "1 Sn at 2.44 Å and 4 Rb at 3.36 to 3.46 Å", "F": "1 Sn at 1.98 Å and 3 Rb (1 at 2.79 and 2 at 3.53 Å)"}, "lowest_mixture_of_other_formulas": [{"formula": "Rb2SnCl6", "space_group": "Fm-3m", "share_of_atoms": 0.667, "formation_energy_eV_per_atom": -1.834, "structure_is_from": "the Materials Project"}, {"formula": "Rb2SnF6", "space_group": "P-3m1", "share_of_atoms": 0.333, "formation_energy_eV_per_atom": -3.051, "structure_is_from": "the Materials Project"}], "energy_above_that_mixture_meV_per_atom": 34}, "structure": {"cell": {"a": 11.274, "b": 7.011, "c": 5.647, "beta": 101.52}, "sites": [["Rb", "4i", 0.3305, 0, 0.6745], ["Sn", "2a", 0, 0, 0], ["Cl", "8j", 0.0967, 0.2485, 0.8032], ["F", "4i", 0.1419, 0, 0.2708]], "relaxed_in": "r²SCAN+rVV10", "before_relaxation": {"source": "a calculated one from the Alexandria database", "space_group": "C2/m", "cell": {"a": 11.695, "b": 7.238, "c": 6.118, "beta": 105.87}, "sites": [["Rb", "4i", 0.3184, 0, 0.6953], ["Sn", "2a", 0, 0, 0], ["Cl", "8j", 0.086, 0.2431, 0.8129], ["F", "4i", 0.1493, 0, 0.2644]]}}, "notes_on_the_results": {"notes": ["DFT reaches this structure both by itself and after a learned potential has taken the relaxation's first steps. No distortion of lower symmetry was looked for, except any that an order of spins or orbitals brings, so the crystal may be unstable against one.", "No moments survive from a start with parallel spins.", "The band gap is direct, at Γ."], "on_the_method": {"known_error": "On compounds with a large volume per atom in our tests, it missed measured formation enthalpies by 0.06 eV per atom and volumes by 1.7% on average. Its competing phases and elements may have used any of our builds. Put on one zero, their energies agreed within 0.13 meV per atom in nine of ten, but about one magnetic run in fifty ended in another state."}}, "run_times": {"relaxation_and_ground_state": ["The learned potential PET-MAD, first guess at the structure, which DFT may not use (9 atoms): 11 s on 4 vCPUs (AMD EPYC).", "r²SCAN+rVV10 single point, 4 runs (9 atoms): from 9 s (30 k-points) to 13 s (192 k-points) on 4 vCPUs (Intel Xeon), summing to 43 s.", "r²SCAN+rVV10 relaxation (9 atoms, 48 k-points, 5 steps): 9 s on 16 vCPUs (Intel Xeon).", "r²SCAN+rVV10 relaxation, 2 runs (9 atoms, 30 k-points): 8 s (2 steps) and 14 s (5 steps) on 4 vCPUs (Intel Xeon).", "r²SCAN+rVV10 single point with band energies (9 atoms, 48 k-points, bands at 78 k-points): 6 s on 16 vCPUs (Intel Xeon).", "r²SCAN+rVV10 single point with band energies (9 atoms, 48 k-points, bands at 15 k-points): 9 s on 4 vCPUs (Intel Xeon).", "r²SCAN+rVV10+SOC single point with band energies (9 atoms, 30 k-points, bands at 10 k-points): 10 s on 16 vCPUs (Intel Xeon).", "Together these used 12 vCPU-minutes."]}}